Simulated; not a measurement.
{"formula": "Y3RhPt2AlSn2", "space_group": "Amm2", "property": "Mössbauer parameters", "of": {"nucleus": "119Sn"}, "method": {"name": "r²SCAN", "program": "dft", "known_error": "In our tests its isomer shifts missed 27 measured ones by 0.12 mm/s on average, and its splittings were typically a quarter off, and too large for tin(II)."}, "notes": ["The parameters are for atoms at rest. Velocities are for the γ ray of 23.87 keV. The splitting has the sign of eQVzz, for the excited level's tabulated quadrupole moment Q of −132 mb (Stone, IAEA, INDC(NDS)-0833, 2021).", "The isomer shift is against CaSnO₃ or SnO₂, from the density at the nucleus by a straight line that is fitted to the measured shifts of 27 sites. How well it ranks similar crystals hasn't been tested.", "Spin–orbit coupling is left out, which can move the gradients at and beside Pt and Sn. In our tests it moved some heavy elements' by next to nothing, and Bi's in Bi₂Se₃ by over half."], "structure": {"cell": {"a": 3.831, "b": 13.119, "c": 7.442}, "sites": [["Y", "2a", 0, 0, 0], ["Y", "4d", 0, 0.2011, 0.3769], ["Rh", "2a", 0, 0, 0.5691], ["Pt", "4e", 0.5, 0.1616, 0.0913], ["Al", "2b", 0.5, 0, 0.3318], ["Sn", "4e", 0.5, 0.1271, 0.7076]], "relaxed_in": "r²SCAN", "starting_structure": "a calculated one from the Open Quantum Materials Database"}, "values": {"sites": {"Sn": {"isomer_shift_mm_per_s": 1.71, "quadrupole_splitting_mm_per_s": 0.41, "Vzz_1e21_V_per_m2": -4.73, "asymmetry": 0.54, "Vzz_axis": "at 81° to its shortest bond (to Rh)"}}}, "ground_state": {"method": "r²SCAN", "program": "dft", "energy_above_hull_meV_per_atom": 25, "magnetic_order": "none"}, "notes_on_the_results": {"notes": ["By Löwdin's projections, Sn's valence shell holds 1.35 s and 2.95 p electrons, of which the p orbital along the axis of Vzz holds 1.05 electrons, and the two across it 0.95 each on average. These counts move charge from anions to cations, so they compare only between sites with like neighbours, and to about 0.03 electron. In our tests an imbalance of under 0.2 electron followed the gradient poorly. In a few test crystals an s electron was worth about +3.6 mm/s of shift, and a p electron −0.4."]}, "run_times": {"this_property": ["r²SCAN single point with electric field gradients, 2 runs (9 atoms): 18 s (2,112 k-points) and 20 s (1,040 k-points) on 16 vCPUs (AMD EPYC).", "r²SCAN single point (9 atoms, 480 k-points): 46 s on 4 vCPUs (AMD EPYC).", "Together these used 13 vCPU-minutes."]}}